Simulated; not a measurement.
{"formula": "Ti2CrNi", "space_group": "P4/mmm", "property": "orbital make-up of the electronic states", "method": {"name": "r²SCAN, with Löwdin's projections of the states", "program": "our DFT code", "known_error": "In our tests on 61 crystals, our DFT code and VASP agreed within 0.05 eV on a centre and 1 point on a share nine times in ten, but another choice of orbitals often changes a share by 10 to 60% of itself, and typically moves a centre by 0.1 eV, or by 0.3 for an early metal's d and 0.7 for a metal's p."}, "notes": ["Our DFT code projects the states on free atoms' orbitals, made orthogonal by Löwdin's method, and our own script averages over energy, so counts and shares are approximate.", "A shell's centre is the mean energy of the middle 80% of its filled states, over all its element's atoms, and its marks are the means around their 10% and 90% points. Its count includes its share of the bonds, so a formally empty shell has one too.", "Energies are from the Fermi level, and states are counted down to −12 eV, or −17 for Ti 3d and Cr 3d. A shell may have gaps between its marks, so its centre is a mean and needn't be a level. Weight in a distant band can pull a mark far out, and the centre too.", "Densities of states are of both spins, and are converged to about 5%, except beside narrow peaks and in dips. Those at the Fermi level are averaged over about 0.1 eV, so beside a steep edge they take in its tail.", "The rest of the states lies in shells that aren't named, such as most elements' outer s, or in no orbital, as between the atoms. Most metals' empty p shells aren't projected on, so their neighbours' counts and shares take in part of that weight.", "The remaining notes are on the crystal's structure and ground state.", "r²SCAN puts the magnetic metals Cr, Fe and Co too low in energy beside many of their compounds, so one that has been made can seem unstable, most of all where that element is among its competing phases.", "r²SCAN can give a metal moments that are too large, or that the real one lacks, and can choose the wrong order."], "structure": {"cell": {"a": 3.024, "c": 6}, "sites": [["Ti", "2g", 0, 0, 0.2491], ["Cr", "1c", 0.5, 0.5, 0], ["Ni", "1d", 0.5, 0.5, 0.5]], "relaxed_in": "r²SCAN", "starting_structure": "a calculated one from the Alexandria database"}, "values": {"filled_shells": {"Ti 3d": {"electrons_per_atom": 2.9, "centre_eV": -1.95, "lower_mark_eV": -3.7, "upper_mark_eV": -0.4}, "Cr 3d": {"electrons_per_atom": 5.3, "centre_eV": -1.67, "lower_mark_eV": -3.2, "upper_mark_eV": -0.6}, "Ni 3d": {"electrons_per_atom": 8.8, "centre_eV": -2.54, "lower_mark_eV": -3.5, "upper_mark_eV": -1.3}}, "states_at_the_fermi_level_per_eV_per_atom": 0.85, "mean_states_per_eV_per_atom_in_ranges_from_the_fermi_level": {"−1.5 to 0 eV": 1.12, "−0.3 to 0 eV": 0.76, "0 to 0.3 eV": 0.89, "0 to 1.5 eV": 0.95}, "shares_at_the_fermi_level_percent": {"Ti 3d": 44, "Cr 3d": 25, "Ni 3d": 15, "the rest": 16}, "states_at_the_fermi_level_per_eV_per_atom_of_its_element": {"Ti 3d": 0.74, "Cr 3d": 0.86, "Ni 3d": 0.49}}, "ground_state": {"method": "r²SCAN", "program": "our DFT code", "energy_above_hull_meV_per_atom": 36, "magnetic_order": "ferromagnetic"}, "notes_on_the_results": {"notes": ["Within 1.5 eV of the Fermi level the density of states, per eV and atom and averaged over about 0.1 eV, is highest (1.55) at −1.45 eV. Within 1.5 eV of the Fermi level it is lowest (0.62) at +1.10 eV."]}, "run_times": {"this_property": ["Our DFT code, r²SCAN single point with density of states (4 atoms, 864 k-points, 5,324-point k-mesh for the density of states, spin-polarised): 66 s on 4 vCPUs (AMD EPYC)."]}}